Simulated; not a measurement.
{"formula": "Zr3Mo", "space_group": "P4/mmm", "property": "orbital make-up of the electronic states", "method": {"name": "r²SCAN, with Löwdin's projections of the states", "program": "our DFT code", "known_error": "In our tests on 61 crystals, our DFT code and VASP agreed within 0.05 eV on a centre and 1 point on a share nine times in ten, but another choice of orbitals often changes a share by 10 to 60% of itself, and typically moves a centre by 0.1 eV, or by 0.3 for an early metal's d and 0.7 for a metal's p."}, "notes": ["Our DFT code projects the states on free atoms' orbitals, made orthogonal by Löwdin's method, and our own script averages over energy, so counts and shares are approximate.", "A shell's centre is the mean energy of the middle 80% of its filled states, over all its element's atoms, and its marks are the means around their 10% and 90% points. Its count includes its share of the bonds, so a formally empty shell has one too.", "Energies are from the Fermi level, and states are counted down to −17 eV. A shell may have gaps between its marks, so its centre is a mean and needn't be a level. Weight in a distant band can pull a mark far out, and the centre too.", "Densities of states are of both spins, and are converged to about 5%, except beside narrow peaks and in dips. Those at the Fermi level are averaged over about 0.1 eV, so beside a steep edge they take in its tail.", "The rest of the states lies in shells that aren't named, such as most elements' outer s, or in no orbital, as between the atoms. Most metals' empty p shells aren't projected on, so their neighbours' counts and shares take in part of that weight."], "caution": "The crystal's structure or ground state is in some doubt; see the notes after the results.", "structure": {"cell": {"a": 3.382, "c": 7.323}, "sites": [["Zr", "1a", 0, 0, 0], ["Zr", "2h", 0.5, 0.5, 0.2845], ["Mo", "1b", 0, 0, 0.5]], "relaxed_in": "r²SCAN", "starting_structure": "a calculated one from the Alexandria database"}, "values": {"filled_shells": {"Zr 4d": {"electrons_per_atom": 3.1, "centre_eV": -1.42, "lower_mark_eV": -2.9, "upper_mark_eV": -0.3}, "Mo 4d": {"electrons_per_atom": 5.4, "centre_eV": -1.55, "lower_mark_eV": -2.9, "upper_mark_eV": -0.4}}, "states_at_the_fermi_level_per_eV_per_atom": 1.42, "mean_states_per_eV_per_atom_in_ranges_from_the_fermi_level": {"−1.5 to 0 eV": 1.47, "−0.3 to 0 eV": 1.48, "0 to 0.3 eV": 1.31, "0 to 1.5 eV": 0.89}, "shares_at_the_fermi_level_percent": {"Zr 4d": 59, "Mo 4d": 28, "the rest": 13}, "states_at_the_fermi_level_per_eV_per_atom_of_its_element": {"Zr 4d": 1.12, "Mo 4d": 1.58}}, "ground_state": {"method": "r²SCAN", "program": "our DFT code", "energy_above_hull_meV_per_atom": 98, "magnetic_order": "none"}, "notes_on_the_results": {"notes": ["Within 1.5 eV of the Fermi level the density of states, per eV and atom and averaged over about 0.1 eV, is highest (1.84) at −1.25 eV. It stays above half of that from −1.58 to +0.68 eV, which reaches beyond those 1.5 eV. Within 1.5 eV of the Fermi level it is lowest (0.53) at +1.25 eV.", "The remaining notes are on the crystal's structure and ground state.", "Another structure of this formula, one from Alexandria in space group Imm2, lies 38 meV per atom below the crystal."]}, "run_times": {"this_property": ["Our DFT code, r²SCAN single point with density of states (4 atoms, 605 k-points, 3,249-point k-mesh for the density of states): 31 s on 4 vCPUs (Intel Xeon)."]}}